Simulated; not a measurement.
{"formula": "Ba3GeP4", "space_group": "Pnma", "property": "electric field gradients and quadrupole couplings", "method": {"name": "r²SCAN+rVV10", "program": "dft", "known_error": "In our tests on 74 crystals, 83 quadrupole couplings of various elements lay typically 10% from the measured ones, and within 25% four times in five, though small ones can be far off."}, "notes": ["The gradients are for atoms at rest. Vzz is the tensor's principal value of largest size. A coupling is the size of eQVzz/h, for the isotope's tabulated quadrupole moment Q (Stone, IAEA, INDC(NDS)-0833, 2021). A site's number counts its element's sites in the structure's order."], "caution": "Some of these results are doubtful; see the notes after them.", "structure": {"cell": {"a": 8.4, "b": 10.746, "c": 9.874}, "sites": [["Ba", "4c", 0.1654, 0.25, 0.0894], ["Ba", "8d", 0.0387, 0.5465, 0.3133], ["Ge", "4c", 0.2733, 0.25, 0.5518], ["P", "4c", 0.0498, 0.25, 0.4169], ["P", "4c", 0.208, 0.25, 0.7749], ["P", "8d", 0.1193, 0.5428, 0.9734]], "relaxed_in": "r²SCAN+rVV10", "starting_structure": "a calculated one from the Alexandria database"}, "values": {"sites": {"Ba1": {"Vzz_1e21_V_per_m2": -7.1, "asymmetry": 0.61, "Vzz_axis": "at 42° to its shortest bond (to P)", "isotope": "137Ba", "quadrupole_coupling_size_MHz": 40.5, "highest_NQR_line_MHz": 21.5}, "Ba2": {"Vzz_1e21_V_per_m2": 12.2, "asymmetry": 0.47, "Vzz_axis": "at 66° to its shortest bond (to P)", "isotope": "137Ba", "quadrupole_coupling_size_MHz": 69.8, "highest_NQR_line_MHz": 36.1}, "Ge": {"Vzz_1e21_V_per_m2": -8.79, "asymmetry": 0.97, "isotope": "73Ge", "quadrupole_coupling_size_MHz": 41.7, "highest_NQR_line_MHz": 6.38}, "P1": {"Vzz_1e21_V_per_m2": 8.22, "asymmetry": 0.18}, "P2": {"Vzz_1e21_V_per_m2": 8.63, "asymmetry": 0.25}, "P3": {"Vzz_1e21_V_per_m2": 9.02, "asymmetry": 0.91}}}, "ground_state": {"method": "r²SCAN+rVV10", "program": "dft", "energy_above_hull_meV_per_atom": 37, "magnetic_order": "none"}, "notes_on_the_results": {"notes": ["Where the asymmetry is near 1, Vzz's sign and axis say little.", "The remaining notes are on the crystal's structure and ground state.", "At its size, the gap in r²SCAN+rVV10 is typically 20 to 40% too narrow, by our tests, and can be under half the real one."]}, "run_times": {"this_property": ["r²SCAN+rVV10 single point with electric field gradients (32 atoms, 54 k-points): 22 s on 16 vCPUs (AMD EPYC)."]}}